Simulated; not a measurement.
{"formula": "TiSe3", "space_group": "P2_1/m", "property": "band gap under pressure", "method": {"name": "r²SCAN+rVV10, from cells of slightly less and more volume with the shape and atoms relaxed, at 0 K", "program": "dft", "known_error": "In our tests of r²SCAN on nine mostly stiff crystals without moments, the gap's dE/d ln V was on average 1.0 eV from the measured one and its dE/dP 7 meV per GPa, though a soft crystal's error per GPa can be many times that."}, "notes": ["Its molecules, chains or layers are only weakly bound to one another, so the modulus, and any slope per GPa, is rough."], "caution": "Some of these results are doubtful; see the notes after them.", "structure": {"cell": {"a": 5.328, "b": 3.551, "c": 9.28, "beta": 97.81}, "sites": [["Ti", "2e", 0.2144, 0.25, 0.3443], ["Se", "2e", 0.0465, 0.25, 0.8203], ["Se", "2e", 0.6132, 0.25, 0.8277], ["Se", "2e", 0.7371, 0.25, 0.4504]], "relaxed_in": "r²SCAN+rVV10", "starting_structure": "a calculated one from the Alexandria database"}, "values": {"gap_slope_with_pressure_meV_per_GPa": null, "gap_slope_with_log_volume_eV": null, "least_direct_gap_slope_with_log_volume_eV": -0.69, "hydrostatic_bulk_modulus_GPa": 34.4}, "ground_state": {"method": "r²SCAN+rVV10", "program": "dft", "energy_above_hull_meV_per_atom": 11, "band_gap_eV": 0.18, "magnetic_order": "none"}, "notes_on_the_results": {"notes": ["With 1% less and more volume (steps of 0.01 in ln V), and the shape and atoms relaxed, the pressure changes by +0.36 and −0.33 GPa, which is a bulk modulus of 34.4 GPa. Each 1% of volume changes a by 0.28%, b by 0.14% and c by 0.57%, and the angles too.", "The r²SCAN+rVV10 gap changes by −18 meV when squeezed and by +12 meV when stretched. Those make no single slope. The squeezed side alone gives a dE/d ln V of 1.81 eV and the stretched side 1.21, and neither counts as a result.", "The least direct gap changes by +7 meV when squeezed and by −7 meV when stretched, so its dE/d ln V is −0.69 eV and its dE/dP is 20.2 meV per GPa.", "A slope of under 1 eV in the volume is within the method's error, so even its sign is unsure.", "The remaining notes are on the crystal's structure and ground state.", "In r²SCAN+rVV10, a gap as narrow as this crystal's is often half the real one, or less."]}, "run_times": {"this_property": ["r²SCAN+rVV10 relaxation in a fixed cell, 9 runs (8 atoms, 224 k-points): from 7 s (1 step) to 21 s (5 steps) on 16 vCPUs (AMD EPYC), summing to 1.9 min.", "r²SCAN+rVV10 single point with band energies, 3 runs (8 atoms, 140 k-points, bands at 190 k-points): 8 to 11 s each on 16 vCPUs (AMD EPYC), summing to 27 s.", "Together these used 37 vCPU-minutes."]}}